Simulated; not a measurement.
{"formula": "HfTi5C3", "space_group": "C2/m", "property": "relaxed structure and formation energy", "method": {"name": "r²SCAN", "program": "dft", "known_error": "On alloys and other crystals with few anions or none in our tests, it missed measured formation enthalpies by 0.05 eV per atom and volumes by 1.5% on average. Its competing phases and elements may have used any of our builds. Put on one zero, their energies agreed within 0.13 meV per atom in nine of ten, but about one magnetic run in fifty ended in another state."}, "notes": ["A learned potential took the relaxation's first steps, and DFT finished it. No distortion of lower symmetry was looked for, except any that an order of spins or orbitals brings, so the crystal may be unstable against one.", "The values with spin–orbit coupling rest on a further run, with no atom moved. All the others leave it out.", "The hull is built from a list of measured and predicted phases of these elements, in the same method. Most of those were relaxed by a learned potential and then loosely by DFT, which in a few left the potential's cell as it was.", "In our tests the cohesive energies of 22 transition metals missed by 0.4 eV per atom on average, and a compound carries its elements' errors in proportion.", "The states at the Fermi level are averaged over about 0.1 eV.", "A label such as Ti1 counts that element's sites, in the structure's order.", "The formation energy is relative to hcp Hf, ω-Ti (lower in r²SCAN than its usual form) and graphite.", "Our list of phases has no other structure of this formula, so none was compared."], "values": {"formation_energy_eV_per_atom": -0.703, "energy_above_hull_meV_per_atom": 55, "cohesive_energy_eV_per_atom": 6.55, "band_gap_eV": 0.0, "states_at_fermi_level_per_eV_per_atom": 0.6, "unenhanced_sommerfeld_coefficient_mJ_per_K2_per_mol_of_atoms": 1.42, "density_g_per_cm3": 6.11, "volume_Å3_per_atom": 13.7, "magnetic_order": "none", "formation_energy_with_spin_orbit_eV_per_atom": -0.704, "band_gap_with_spin_orbit_eV": 0.0, "states_at_fermi_level_with_spin_orbit_per_eV_per_atom": 0.6, "dimensions_of_bonding": 3, "is_polar": false, "nearest_neighbours_Å": {"Ti–C": 2.1, "Hf–C": 2.19}, "neighbours": {"Hf": "3 C (2 at 2.19 and 1 at 2.22 Å) and 13 Ti (11 at 2.96 to 3.22 and 2 at 3.61 Å)", "Ti1": "3 C at 2.12 Å, 9 Ti at 2.83 to 3.17 Å and 2 Hf at 3.05 Å", "Ti2": "3 C (2 at 2.16 and 1 at 2.19 Å), 2 Hf at 2.96 and 3.22 Å and 9 Ti at 3.01 to 3.18 Å", "Ti3": "3 C (1 at 2.10 and 2 at 2.18 Å), 10 Ti at 2.97 to 3.18 Å and 3 Hf (1 at 3.13 and 2 at 3.61 Å)", "Ti4": "3 C (1 at 2.12, 1 at 2.13 and 1 at 2.14 Å), 8 Ti at 2.84 to 3.20 Å and 3 Hf (1 at 3.02 and 2 at 3.06 Å)", "C1 and C2": "4 Ti at 2.12 to 2.19 Å and 2 Hf at 2.19 Å [CTi₄Hf₂ octahedron, angles 83 to 97°]", "C3": "6 Ti at 2.12 to 2.18 Å [CTi₆ octahedron, angles 84 to 96°]", "C4": "5 Ti at 2.10 to 2.18 Å and 1 Hf at 2.22 Å [CTi₅Hf octahedron, angles 85 to 97°]"}, "lowest_mixture_of_other_formulas": [{"formula": "Ti3C2", "space_group": "Fddd", "share_of_atoms": 0.741, "formation_energy_eV_per_atom": -0.903, "structure_is_from": "Alexandria"}, {"formula": "HfTi2", "space_group": "P6/mmm", "share_of_atoms": 0.167, "formation_energy_eV_per_atom": -0.017, "structure_is_from": "OQMD"}, {"formula": "Hf3C2", "space_group": "Fddd", "share_of_atoms": 0.093, "formation_energy_eV_per_atom": -0.929, "structure_is_from": "Alexandria"}], "energy_above_that_mixture_meV_per_atom": 55}, "structure": {"cell": {"a": 9.7, "b": 7.073, "c": 7.972, "beta": 115.6}, "sites": [["Hf", "4i", 0.1036, 0, 0.3045], ["Ti", "4g", 0, 0.3003, 0], ["Ti", "4i", 0.2352, 0, 0.0311], ["Ti", "4i", 0.4311, 0, 0.6339], ["Ti", "8j", 0.166, 0.2005, 0.6708], ["C", "2a", 0, 0, 0], ["C", "2c", 0, 0, 0.5], ["C", "4i", 0.3339, 0, 0.8343], ["C", "4i", 0.3416, 0, 0.3322]], "relaxed_in": "r²SCAN", "before_relaxation": {"source": "a calculated one from the Alexandria database", "space_group": "C2/m", "cell": {"a": 9.727, "b": 7.099, "c": 7.998, "beta": 115.66}, "sites": [["Hf", "4i", 0.1037, 0, 0.3046], ["Ti", "4g", 0, 0.3004, 0], ["Ti", "4i", 0.2356, 0, 0.0313], ["Ti", "4i", 0.4308, 0, 0.6337], ["Ti", "8j", 0.1658, 0.2006, 0.6707], ["C", "2a", 0, 0, 0], ["C", "2c", 0, 0, 0.5], ["C", "4i", 0.3336, 0, 0.834], ["C", "4i", 0.3415, 0, 0.3322]]}}, "notes_on_the_results": {"notes": ["Through its 3 C, Hf shares an edge with 1 Ti, and corners with 2 Hf (Hf–C–Hf 180°) and 11 Ti. Through their 3 C, Ti1 and Ti3 each share an edge with 1 Ti, and corners with 2 Hf and 11 Ti (Ti–C–Ti 90 to 180°). Through its 3 C, Ti2 shares an edge with 1 Hf, and corners with 1 Hf and 12 Ti (Ti–C–Ti 89 to 180°). Through its 3 C, Ti4 shares an edge with 1 Ti, and corners with 3 Hf and 10 Ti (Ti–C–Ti 89 to 180°).", "No lower state came from starting with parallel or opposed spins."]}, "run_times": {"relaxation_and_ground_state": ["The learned potential PET-MAD, first guess at the structure, which DFT may not use (18 atoms): 8 s on 4 vCPUs (Intel Xeon).", "r²SCAN single point, 8 runs (18 atoms): from 22 s (144 k-points, light settings) to 41 s (45 k-points, spin-polarised) on 4 vCPUs, summing to 3.9 min.", "r²SCAN single point, 4 runs (18 atoms, 144 k-points, spin-polarised, light settings): 7 to 25 s each on 16 vCPUs, summing to 65 s.", "r²SCAN single point (18 atoms, 144 k-points, spin-polarised, light settings): 3 s on one H100 GPU.", "r²SCAN relaxation (18 atoms, 189 k-points, 5 steps): 11 s on 16 vCPUs (AMD EPYC).", "r²SCAN single point with band energies (18 atoms, 196 k-points, bands at 268 k-points): 63 s on 16 vCPUs (Intel Xeon).", "r²SCAN single point with density of states (18 atoms, 75 k-points, 600-point k-mesh for the density of states): 3 s on one H100 GPU.", "r²SCAN+SOC single point with density of states (18 atoms, 75 k-points, 600-point k-mesh for the density of states): 54 s on 16 vCPUs (Intel Xeon).", "Together these used 68 vCPU-minutes and 6 s of an H100."]}}